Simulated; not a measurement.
{"formula": "LaRhAs", "space_group": "P-6m2", "property": "optical response and colour of a metal", "method": {"name": "r²SCAN", "program": "dft", "known_error": "In our tests on 21 metals, its reflectance near 633 nm missed the measured one by 4 percentage points in the median, but by 19 to 28 in copper, TiN and AuAl₂, and in an earlier test by 38 in VN."}, "notes": ["The spectrum is that of independent particles, without local fields or spin–orbit coupling. The free electrons' damping isn't calculated, but taken as 0.1 eV. The transitions between bands are smeared by 0.1 eV, and their lifetimes, which would smooth peaks and dips, are left out.", "A reflectance is a flat surface's at normal incidence, and the colour is that of its mirror reflection in daylight. They and ε are means over polarisations. The film is free-standing and has that mean ε, and the sunlight is AM1.5G. The sphere is far smaller than the wavelength, and a value for a range is a mean over photon energy.", "r²SCAN misplaces the f levels of La, so the transitions from or to them are unreliable.", "The lowest plasmon is taken as the first energy at which ε₁ rises through zero with an ε₂ under 2, or under 5 if that zero is sharp. The strongest peak of energy loss can lie far higher. Over 8 eV ε₁ often grazes zero, so the plasmon can be many eV wide, and another zero could have counted. Its energy hasn't been tested against measurement."], "structure": {"cell": {"a": 4.277, "c": 4.18}, "sites": [["La", "1a", 0, 0, 0], ["Rh", "1d", "1/3", "2/3", 0.5], ["As", "1f", "2/3", "1/3", 0.5]], "relaxed_in": "r²SCAN", "starting_structure": "a calculated one from the Alexandria database"}, "values": {"unscreened_plasma_energy_of_free_electrons_eV": 4.25, "least_unscreened_plasma_energy_over_polarisations_eV": 2.2, "polarisation_of_plasmon_and_onset": "across c", "lowest_plasmon_eV": 13.34, "interband_onset_eV": null, "reflectance_percent": {"450 nm": 33, "550 nm": 56, "633 nm": 55, "650 nm": 56}, "permittivity_at_633_nm": {"ε1": -1.7, "ε2": 19}, "interband_ε2": {"0.5 eV": 5.6, "0.75 eV": 32, "1 eV": 5.6, "1.25 eV": 23, "1.5 eV": 19, "2 eV": 18, "3 eV": 8.1, "5 eV": 10}, "plasmonic_quality_−ε1/ε2_at_633_nm": 0.09, "colour_CIELAB": {"L*": 78, "a*": -4, "b*": 21, "C*": 22}, "sunlight_absorbed_by_an_opaque_piece_percent": 48, "daylight_through_a_10_nm_film_percent": 34, "width_of_hyperbolic_range_eV": 0.18, "absorption_of_a_small_sphere_in_water_um2_per_um3": {"400 to 700 nm": 22, "700 to 1350 nm": 5.2}, "mean_interband_ε2_from_800_to_2500_nm": 19}, "ground_state": {"method": "r²SCAN", "program": "dft", "energy_above_hull_meV_per_atom": 34, "magnetic_order": "none"}, "notes_on_the_results": {"notes": ["The free electrons' plasma energy is 4.25 eV (5.0 across c and 2.2 along c). The plasmon is given for light polarised across c, where the crystal conducts best. That polarisation's ε₁ first rises through zero at 1.04 eV, but with an ε₂ of 12 that is too damped to count as a plasmon. The lowest zero that is sharp, or has little loss, is the plasmon at 13.34 eV. By axis, the lowest plasmons are: none under 8 eV (a zero at 1.04 eV is too damped) across c and 7.78 eV (a zero at 0.48 eV is too damped) along c.", "Up to 8 eV, the mean ε₂ of the transitions between bands has local peaks of 36 at 0.7 eV, 24 at 1.3 eV and 12 at 4.8 eV. For light polarised across c, the ε₂ of the transitions between bands is already over 1 at 0.3 eV, the lowest energy that is looked at, so no onset is given. A clear window, in which it stays under 1 just above the plasmon, is looked for only where the plasmon lies under 5 eV.", "At 633 nm, by axis, ε is −3.5 + 13i across c and 2.0 + 31i along c. Depending on the polarisation, it reflects 53% across c and 60% along c, a contrast of 7 points.", "Between 0.5 and 5 eV, a small sphere of it in water absorbs with its most prominent peak at 2.43 eV, where its cross-section for each volume is 37 μm² per μm³ and ε is −2.1 + 5.4i for the polarisation that absorbs most. By 5 eV that cross-section has risen further, to 48. The sphere's plasmon needs ε₁ near −3.5 and a small ε₂.", "From 0.80 eV to 0.98 eV the crystal is hyperbolic: ε₁ is negative for one polarisation and positive for another, and in both larger in size than ε₂. The loss matters least at 0.92 eV, where ε is −23 + 13i across c and 16 + 2.6i along c. Its lower end is set by the negative ε₁, and just beyond it ε is −39 + 42i across c. Its upper end is set by the negative ε₁, and just beyond it ε is −9.0 + 10i across c.", "The remaining notes are on the crystal's structure and ground state.", "The crystal lies 34 meV per atom above another structure of this formula, a measured one (COD 1532308) in space group I4_1md."]}, "run_times": {"this_property": ["r²SCAN single point with independent-particle optics (3 atoms, 1,100 k-points, 59 bands, k·p interpolation between the k-points): 42 s on 4 vCPUs (Intel Xeon)."]}}